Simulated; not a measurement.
{"formula": "CsCo2S2", "space_group": "I4/mmm", "property": "band gap", "method": {"name": "HSE06, without phonons or spin–orbit coupling", "program": "dft", "known_error": "In our tests HSE06 left no gap in two magnets that are measured to have one of about 1 eV or more."}, "notes": ["The calculation keeps the crystal's symmetry, so it could miss a gap that needs orbitals or charges to order, or atoms to pair.", "The remaining notes are on the crystal's structure and ground state.", "r²SCAN can give a metal moments that are too large, or that the real one lacks, and can choose the wrong order.", "r²SCAN puts the magnetic metals Cr, Fe and Co too low in energy beside many of their compounds, so this crystal's energy above the hull may be too high."], "caution": "Some of these results are doubtful; see the notes after them.", "structure": {"cell": {"a": 3.752, "c": 14.771}, "sites": [["Cs", "2a", 0, 0, 0], ["Co", "4d", 0, 0.5, 0.25], ["S", "4e", 0, 0, 0.3442]], "relaxed_in": "r²SCAN", "starting_structure": "a calculated one from the Materials Project"}, "values": {"band_gap_eV": 0.0}, "ground_state": {"method": "r²SCAN", "program": "dft", "energy_above_hull_meV_per_atom": 46, "band_gap_eV": 0.0, "magnetic_order": "antiferromagnetic", "kind_of_order_is_decided_in_this_method": false}, "notes_on_the_results": {"notes": ["HSE06's state is the lower of two that were found with the d or f orbitals filled differently, by 2 meV per atom.", "The remaining notes are on the crystal's structure and ground state.", "The magnetic order is undecided, since the lowest states are too close to rank with confidence.", "The Co ions lie on a symmetry axis and, by a rough count from the net moment, may have their d level partly filled, and no run started from a Jahn–Teller distortion that alternates from ion to ion. So r²SCAN could have missed a gap that needs such a distortion, or an order of the orbitals or charges."]}, "run_times": {"this_property": ["HSE06 single point with band energies (10 atoms, 98 k-points, bands at 9 k-points, spin-polarised): 48 s on 16 vCPUs (AMD EPYC).", "PBEsol+U single point (10 atoms, 16 k-points, spin-polarised): 7 s on 4 vCPUs (Intel Xeon 6975P-C).", "PBEsol+U search for the lowest filling of the orbitals (10 atoms, 16 k-points, spin-polarised, light settings): 90 s on 4 vCPUs (Intel Xeon 6975P-C).", "PBEsol+U single point (10 atoms, 16 k-points, spin-polarised): 10 s on 4 vCPUs (Intel Xeon Platinum 8488C).", "HSE06 single point with band energies (10 atoms, 98 k-points, bands at 9 k-points, spin-polarised): 28 min on 16 vCPUs (AMD EPYC).", "Together these used 7.8 vCPU-hours."]}}